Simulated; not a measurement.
{"formula": "Sc4N2S3", "space_group": "C2/m", "property": "electric field gradients and quadrupole couplings", "method": {"name": "r²SCAN", "program": "dft", "known_error": "In our tests on 74 crystals, 83 quadrupole couplings of various elements lay typically 10% from the measured ones, and within 25% four times in five, though small ones can be far off."}, "notes": ["The gradients are for atoms at rest. Vzz is the tensor's principal value of largest size. A coupling is the size of eQVzz/h, for the isotope's tabulated quadrupole moment Q (Stone, IAEA, INDC(NDS)-0833, 2021). A site's number counts its element's sites in the structure's order.", "The remaining notes are on the crystal's structure and ground state.", "The gap in r²SCAN is typically 20 to 30% too narrow, by our tests."], "caution": "Some of these results are doubtful; see the notes after them.", "structure": {"cell": {"a": 12.094, "b": 3.582, "c": 9.165, "beta": 127.75}, "sites": [["Sc", "4i", 0.2345, 0, 0.3511], ["Sc", "4i", 0.4386, 0, 0.1515], ["N", "4i", 0.3597, 0, 0.6346], ["S", "2a", 0, 0, 0], ["S", "4i", 0.1741, 0, 0.7803]], "relaxed_in": "r²SCAN", "starting_structure": "a calculated one from the Materials Project"}, "values": {"sites": {"Sc1": {"Vzz_1e21_V_per_m2": 4.18, "asymmetry": 0.07, "Vzz_axis": "at 82° to its shortest bond (to N)", "isotope": "45Sc", "quadrupole_coupling_size_MHz": 22.2, "highest_NQR_line_MHz": 4.76}, "Sc2": {"Vzz_1e21_V_per_m2": -4.84, "asymmetry": 0.08, "Vzz_axis": "towards a neighbouring N", "isotope": "45Sc", "quadrupole_coupling_size_MHz": 25.7, "highest_NQR_line_MHz": 5.51}, "N": {"Vzz_1e21_V_per_m2": -1.7, "asymmetry": 0.16, "isotope": "14N", "quadrupole_coupling_size_MHz": 0.84, "highest_NQR_line_MHz": 0.663}, "S1": {"Vzz_1e21_V_per_m2": -2.87, "asymmetry": 0.91, "isotope": "33S", "quadrupole_coupling_size_MHz": 4.82, "highest_NQR_line_MHz": 2.72}, "S2": {"Vzz_1e21_V_per_m2": -1.22, "asymmetry": 0.72, "isotope": "33S", "quadrupole_coupling_size_MHz": 2.05, "highest_NQR_line_MHz": 1.11}}}, "ground_state": {"method": "r²SCAN", "program": "dft", "energy_above_hull_meV_per_atom": 43, "magnetic_order": "none"}, "notes_on_the_results": {"notes": ["Where the asymmetry is near 1, Vzz's sign and axis say little."]}, "run_times": {"this_property": ["r²SCAN single point with electric field gradients (9 atoms, 240 k-points): 10 s on 4 vCPUs (AMD EPYC)."]}}